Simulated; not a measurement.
{"subject": "a clean grain boundary", "material": "Rh (fcc)", "boundary": "Σ37 (610)[001] symmetric tilt boundary", "method": "Plane-wave PAW DFT in our DFT code, at 0 K, without vibrations or spin–orbit coupling. The cell is a periodic bicrystal of 76 atoms, with two equivalent boundaries about 12 Å apart. r²SCAN relaxed its atoms (to 0.01 eV/Å, from a shaken start in place of the program's test for saddles) and its third vector, with the other two held at r²SCAN's bulk lattice. The boundary's energy is the bicrystal's excess over the perfect crystal, on the same k-points in the plane. The work of separation is the energy to part one boundary into two faces in the same repeat, so it has no plastic work and no larger reconstruction. The faces are as the cut leaves them, and may keep part of the boundary. r²SCAN relaxed the faces on a coarser mesh, and their energy is on the bicrystal's. The values in PBEsol and RPBE are single points on r²SCAN's structures, scaled evenly to each method's own bulk volume. The bicrystal's mesh has 78 k-points, a Gaussian smearing of 0.15 eV is extrapolated to none, and the smooth cutoff's middle is 450 eV in r²SCAN, 450 eV in PBEsol and 450 eV in RPBE. The search for lower electronic states was on for these energies.", "search": "Potentials only proposed the structures. 693 trials, many with annealing, varied the grains' slide and the boundary's number of atoms, in repeats of up to 2 coincidence cells. Most ran on the learned potential NEP89, and the learned potential PET-MAD ranked the best. The first two searches, which were independent, ended on the same energy. r²SCAN relaxed 5 candidates, and this is the lowest that ended soundly, or the simplest within 0.003 J/m² plus 0.7% of it. The cut is the weakest that the potential found among 65 flat and wavy ones.", "lab_check": "This sort missed its lab check, of clean boundaries in metals. The median of three of our higher-energy boundaries stood for a polycrystal. The energies were measured hot, and ours are at 0 K. Works of separation are unchecked.", "our_tests": "These are of samples from all our crystals. Of 62 boundaries searched again, about three times as long and from other seeds, 4 fell by 3 to 5% in energy and no other by over 1%. In 30, grains 1.7 times as thick changed the energy by 1.3% on average (at most 6.5%), and the excess volume by 0.03 Å (10% of its mean). Relaxing 13 again, with no symmetry and the program's own tolerances and test for saddles, left 12 within 0.5%, while one grain of the other transformed. On six, VASP's r²SCAN was within 3% of our DFT code's in the work of separation, and in the energy within 4%, or 0.003 J/m² for a twin of 0.02.", "geometry": {"relation": "The upper grain is the lower one turned by 180° about the boundary's normal.", "disorientation_deg": 18.9, "lower_grain's_directions": {"x": "[001]", "y": "[1-60]"}, "r²SCAN_lattice_constants_A": [3.801, 3.801, 3.801], "in_series": ["symmetric tilt about [001], at 18.9° (the tilt angle, which is 0° on (100))"]}, "boundary_energy_J_m2": {"r²SCAN": 1.553, "PBEsol": 1.714, "RPBE": 1.397}, "work_of_separation_J_m2": {"r²SCAN": 3.96, "PBEsol": 4.23, "RPBE": 3.08}, "agreement": "The methods agree on the sign of the boundary's energy, and span 20% of r²SCAN's value. The methods agree on the sign of the work of separation, and span 29% of r²SCAN's value.", "r²SCAN_form": {"about": "A bond joins atoms within 3.24 Å. An atom is disturbed if its nearest shells, of twelve or more atoms, lie, as a root mean square, over a tenth of the shortest bond from their places in either grain. A hole's radius is the distance from its middle to the nearest nucleus. Counts are for one boundary.", "excess_volume_A3_per_A2": 0.3, "repeat_in_coincidence_cells": 1, "repeat's_area_A2": 43.9, "the_boundary's_plane_is": "no mirror or glide plane", "disturbed_atoms_per_nm2": 25.0, "net_bonds_missing_per_nm2": 15.9, "bonds_cut_in_separation_per_nm2": 43.2, "shortest_distances_A": {"bicrystal": {"Rh–Rh": 2.3}, "bulk": {"Rh–Rh": 2.69}}, "roomiest_hole's_radius_A": {"bicrystal": 2.33, "bulk": 1.9}}, "r²SCAN_sites": {"about": "The 12 most disturbed of the boundary's unlike sites, and then the bulk's.", "columns": ["element", "height_over_the_boundary_A", "in_each_repeat", "bonds", "shortest_bond_A", "mean_bond_A", "voronoi_volume_A3", "bader_charge_e"], "rows": [["Rh", -1.1, 1, 9, 2.3, 2.62, 14.5, -0.02], ["Rh", 1.2, 1, 9, 2.3, 2.6, 14.3, -0.01], ["Rh", 0.05, 1, 10, 2.54, 2.57, 13.0, -0.03], ["Rh", -1.26, 1, 10, 2.59, 2.67, 15.4, 0.01], ["Rh", 1.37, 1, 10, 2.56, 2.66, 15.1, 0.0], ["Rh", 0.2, 1, 13, 2.75, 2.94, 17.5, 0.02], ["Rh", 0.03, 1, 12, 2.72, 2.78, 15.2, -0.02], ["Rh", -1.63, 1, 11, 2.55, 2.67, 14.2, 0.0], ["Rh", 1.72, 1, 11, 2.55, 2.66, 14.2, 0.0], ["Rh", 0.04, 1, 12, 2.63, 2.68, 13.7, 0.0], ["Rh", -2.36, 1, 12, 2.52, 2.77, 14.8, 0.0], ["Rh", -2.78, 1, 11, 2.56, 2.66, 13.9, -0.01], ["Rh", "bulk", null, 12, 2.69, 2.69, 13.7, 0.0]]}, "r²SCAN_other_forms": [{"repeat_in_coincidence_cells": 2, "boundary_energy_J_m2": 1.655, "excess_volume_A3_per_A2": 0.27}, {"repeat_in_coincidence_cells": 2, "boundary_energy_J_m2": 1.71, "excess_volume_A3_per_A2": 0.3}], "r²SCAN_structure": {"about": "The relaxed bicrystal, in Cartesian Å. One boundary lies at z = 12.18, and the other at about 0.", "cell": [[3.801, 0.0, 0.0], [1.9, 11.559, 0.0], [0.0, 0.0, 24.352]], "atoms": ["Rh 2.85 0.03 0.03", "Rh 0.95 1.98 0.04", "Rh 2.85 3.79 0.05", "Rh 2.85 9.62 0.20", "Rh 4.75 7.79 1.20", "Rh 2.85 5.99 1.37", "Rh 0.95 4.08 1.72", "Rh 2.85 2.10 1.95", "Rh 0.95 0.24 2.06", "Rh 4.75 10.03 2.39", "Rh 2.85 8.14 2.87", "Rh 4.75 6.22 3.24", "Rh 2.85 4.34 3.53", "Rh 0.95 2.44 3.79", "Rh 2.85 0.57 4.07", "Rh 2.85 10.31 4.37", "Rh 4.75 8.46 4.70", "Rh 2.85 6.54 5.05", "Rh 0.95 4.64 5.40", "Rh 2.85 2.77 5.67", "Rh 0.95 0.92 5.97", "Rh 4.75 10.60 6.29", "Rh 2.85 8.75 6.59", "Rh 4.75 6.89 6.88", "Rh 2.85 4.98 7.22", "Rh 0.95 3.07 7.56", "Rh 2.85 1.21 7.88", "Rh 2.85 10.95 8.18", "Rh 4.75 9.08 8.47", "Rh 2.85 7.19 8.74", "Rh 0.95 5.30 9.05", "Rh 2.85 3.38 9.39", "Rh 0.95 1.49 9.82", "Rh 4.75 11.31 10.20", "Rh 2.85 9.44 10.31", "Rh 4.75 7.44 10.55", "Rh 2.85 5.53 10.91", "Rh 0.95 3.68 11.07", "Rh 2.85 11.52 12.21", "Rh 4.75 9.58 12.21", "Rh 2.85 7.76 12.22", "Rh 2.85 1.94 12.37", "Rh 0.95 3.77 13.37", "Rh 2.85 5.57 13.54", "Rh 4.75 7.48 13.90", "Rh 2.85 9.46 14.12", "Rh 4.75 11.32 14.24", "Rh 0.95 1.53 14.57", "Rh 2.85 3.42 15.05", "Rh 0.95 5.34 15.41", "Rh 2.85 7.22 15.71", "Rh 4.75 9.12 15.97", "Rh 2.85 10.99 16.25", "Rh 2.85 1.25 16.55", "Rh 0.95 3.10 16.88", "Rh 2.85 5.02 17.23", "Rh 4.75 6.92 17.57", "Rh 2.85 8.78 17.85", "Rh 4.75 10.64 18.14", "Rh 0.95 0.96 18.47", "Rh 2.85 2.81 18.77", "Rh 0.95 4.67 19.06", "Rh 2.85 6.58 19.40", "Rh 4.75 8.49 19.74", "Rh 2.85 10.35 20.06", "Rh 2.85 0.61 20.35", "Rh 0.95 2.47 20.65", "Rh 2.85 4.37 20.92", "Rh 4.75 6.26 21.22", "Rh 2.85 8.18 21.57", "Rh 4.75 10.07 22.00", "Rh 0.95 0.25 22.37", "Rh 2.85 2.12 22.49", "Rh 0.95 4.11 22.73", "Rh 2.85 6.03 23.09", "Rh 4.75 7.88 23.25"]}, "notes_on_the_results": {"doubts": ["In r²SCAN the cleaved cell is spin-polarised."]}, "run_times": ["search for the boundary's low forms, on the learned potential NEP89 (in LAMMPS) and the learned potential PET-MAD, 2 runs: 369 to 420 s each on 16 vCPUs (AMD EPYC, Intel Xeon).", "r²SCAN relaxation of the bulk, in our DFT code (1 atoms): 15 s on 16 vCPUs (AMD EPYC).", "r²SCAN relaxation of one form of the boundary, with single points of it and of the perfect crystal, in our DFT code, 3 runs (76 atoms): 269 to 388 s each on 16 vCPUs (AMD EPYC).", "r²SCAN relaxation of one form of the boundary, with single points of it and of the perfect crystal, in our DFT code, 2 runs (152 to 154 atoms): 574 to 635 s each on 32 vCPUs (AMD EPYC).", "r²SCAN single points of the bicrystal and the perfect crystal, in our DFT code (76 atoms): 1,444 s on 16 vCPUs (AMD EPYC).", "search for the weakest cut, on the learned potential PET-MAD (76 atoms): 89 s on 16 vCPUs (AMD EPYC).", "r²SCAN relaxation and single point of the cleaved cell, in our DFT code (76 atoms): 2,724 s on 16 vCPUs (AMD EPYC).", "PBEsol relaxation of the bulk, in our DFT code (1 atoms): 12 s on 16 vCPUs (AMD EPYC).", "PBEsol single points of the bicrystal and the perfect crystal, in our DFT code (76 atoms): 827 s on 16 vCPUs (AMD EPYC).", "PBEsol single point of the cleaved cell, in our DFT code (76 atoms): 889 s on 16 vCPUs (AMD EPYC).", "RPBE relaxation of the bulk, in our DFT code (1 atoms): 13 s on 16 vCPUs (AMD EPYC).", "RPBE single points of the bicrystal and the perfect crystal, in our DFT code (76 atoms): 890 s on 16 vCPUs (AMD EPYC).", "RPBE single point of the cleaved cell, in our DFT code (76 atoms): 749 s on 16 vCPUs (AMD EPYC).", "r²SCAN single points of the bicrystal and the perfect crystal, in our DFT code, 2 runs (152 to 154 atoms): 2,809 to 4,359 s each on 32 vCPUs (AMD EPYC)."]}